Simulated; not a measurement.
{"formula": "V5Au", "space_group": "Cmmm", "property": "plasma frequency and Fermi velocity", "method": {"name": "r²SCAN", "program": "The DFT code and BoltzTraP2 26.3.1", "known_error": "In our tests on 28 metals, its plasma frequencies missed the measured ones by 13% in the median and were mostly too high, most of all in the magnets Fe and FeSn, at 1.7 and 2.6 times the measured."}, "notes": ["BoltzTraP2 interpolated the bands from 2442 irreducible k-points. The sums over the Fermi surface are at 300 K, without spin–orbit coupling. The plasma frequency is Drude's, unscreened. All electrons are taken to have one mean free path λ, which isn't calculated. Correlations that make electrons heavier are left out.", "These are the figures of the magnetic order that is given, and can change much with that order.", "The remaining notes are on the crystal's structure and ground state.", "r²SCAN can give a metal moments that are too large, or that the real one lacks, and can choose the wrong order."], "caution": "The crystal's structure or ground state is in some doubt; see the notes after the results.", "structure": {"cell": {"a": 4.364, "b": 12.425, "c": 3.112}, "sites": [["V", "2a", 0, 0, 0], ["V", "4i", 0, 0.3209, 0], ["V", "4j", 0, 0.1663, 0.5], ["Au", "2c", 0.5, 0, 0.5]], "relaxed_in": "r²SCAN", "starting_structure": "a calculated one from the Alexandria database"}, "values": {"plasma_frequency_eV": 3.13, "rms_fermi_velocity_1e5_m_per_s": 2.64, "resistivity_times_mean_free_path_1e-16_ohm_m2": 14.1, "lowest_plasma_frequency_eV": 2.8, "highest_plasma_frequency_eV": 3.52, "resistivity_times_mean_free_path_along_best_axis_1e-16_ohm_m2": 10.8, "resistivity_times_mean_free_path_along_worst_axis_1e-16_ohm_m2": 19.1}, "ground_state": {"method": "r²SCAN", "program": "dft", "energy_above_hull_meV_per_atom": 30, "magnetic_order": "antiferromagnetic"}, "notes_on_the_results": {"notes": ["The plasma frequency is 3.52 eV along c, 3.03 along b and 2.80 along a, with a root mean square of 3.13.", "The resistivity times λ is 10.8 × 10⁻¹⁶ Ω m² along c, 14.6 along b and 19.1 along a, with a harmonic mean of 14.1.", "The remaining notes are on the crystal's structure and ground state.", "In its magnetic order, a distortion strains the crystal by up to 0.2%, which is averaged out in the structure that is given."]}, "run_times": {"this_property": ["r²SCAN single point with band energies, 11 runs (12 atoms, 576 k-points, spin-polarised): from 41 s (bands at 126 k-points) to 77 s (bands at 611 k-points) on 16 vCPUs (AMD EPYC), summing to 9.9 min.", "BoltzTraP2, band interpolation and Boltzmann transport, 4 runs (12 atoms, 22 bands): from 5 s (126 irreducible k-points) to 31 s (2,442 irreducible k-points) on 4 vCPUs (Intel Xeon), summing to 50 s.", "Together these used 2.7 vCPU-hours."]}}